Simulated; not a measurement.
{"title": "A matched pair for the selective deposition of Mo: Mo(cht)(CO)₃, with no inhibitor, on Cu(111) and on SiO₂", "precursor": "Mo(cht)(CO)₃ [tricarbonyl(cycloheptatriene)molybdenum]", "co-reactant": "H₂ [hydrogen]", "series": ["Selective deposition: Mo(cht)(CO)₃ [tricarbonyl(cycloheptatriene)molybdenum], with no inhibitor, on two surfaces. The first is each member in turn, and the second is amorphous SiO₂ with 4.1 OH per nm²", "Selective deposition: each precursor, with no inhibitor, on two surfaces. The first is bare Cu(111), and the second is amorphous SiO₂ with 4.1 OH per nm²"], "method": "Plane-wave PAW DFT, on periodic slabs. Learned potentials quenched any glass and proposed the poses and paths, and r²SCAN+rVV10 refined the lowest, so it gives the structures, bond lengths and charges. The other functionals' energies are single points on those structures, with hybrids only where the slab has a gap. A lower pose or path may exist, and only a few sorts of first reaction were searched.", "known_errors": "Such calculations failed our test of whether they predict a measured selectivity. A kinetic rule, which we fixed beforehand, turned their energies into a call of growth on one surface, on the other, or with no selectivity. It was right for 22 of 50 published cases (44%), where always saying “no selectivity” is right for 25. Of the 25 selective cases it got 6 and had 3 backwards, and it called 9 of the other 25 selective. Where all the functionals agreed it was right for 19 of 38. On 24 further cases it got 11, as does that same guess. This tests the slabs, the energies and that rule together, and says nothing of any one energy's accuracy. The simpler comparisons of rates that are given here weren't tested themselves, and neither they nor the methods' agreement should be read as a forecast of whether or where a film grows. Each surface is one small, ideal patch, which is taken to stay as it is. A rate is that of the most reactive site that was found, however scarce, so a face with few such sites can seem as reactive as one with many. Steps, grain boundaries, dirt, later reactions, the precursor's decomposition in the gas and the growth of nuclei are left out, so a ratio of first steps' rates isn't a film's selectivity. This method's transition states missed our check against measurements: r²SCAN+rVV10 put 18 of 19, mostly of small molecules on silicon and metals, lower against the gas than experiments do, and was off by 0.38 eV on average (76% of their mean size, or 3.7 decades in a rate at 250 °C), and rev-vdW-DF2 by 0.30 eV (59%). A second check judged r²SCAN+rVV10's mean errors by pass marks that we fixed beforehand. Its measurements are mostly of small molecules, and its desorptions mostly of weakly bound ones, near 200 K. The 55 free-energy barriers to desorption from metals were 22% off, mostly too high, which passes, but is no better than guessing one value for all (rev-vdW-DF2 was 30% off, mostly too low, and misses). Without Au and Ag r²SCAN+rVV10's error is 32%, which would miss. The 31 on bare oxides and graphite were 18% off, which passes (rev-vdW-DF2 was 29% off, and misses). The 20 prefactors of desorption were 1.5 decades off, mostly too high, which only just passes, but is no better than guessing one value for all. The 16 free-energy barriers to a first reaction on metals were 26% off, mostly too low, which misses (rev-vdW-DF2 was 26% off, mostly too low, and misses). The 14 free-energy barriers to a layer's decomposition on metals were 51% off, mostly too high, which misses, and is no better than guessing one value for all (rev-vdW-DF2 was 50% off, and misses). The worst was four times too high, in a perfect layer that left its fragments no free site, and 3 more layers gave no value. The 10 chances that a precursor reacts at a collision were 4.2 decades off, too high in 8, which misses, and is no better than guessing one value for all (rev-vdW-DF2 was 4.0 decades off, too high in 8, and misses). About half of those references are our estimates from the dose that saturates a face, whereas the calculation is for its best site. The 12 chances that H₂ or CH₄ reacts at a collision with a metal were 1.6 decades off, too high in 12, which passes (rev-vdW-DF2 was 1.0 decades off, too high in 10, and passes). The 43 full layers' densities were 27% off, which misses. On metals the outcome was right for 42 of 43 molecules that react on heating, and 18 of 27 that leave whole, which misses. Another 5 of its slowest cases hadn't ended. No rate was checked for a precursor of Mo, Ru or Hf, on a native oxide, or for any precursor on a layer. The SiO₂ slab isn't in its lowest form. The values here count from the slab as it was prepared, unless they say otherwise.", "definitions": "Energies are electronic ones, in eV, with no zero-point term. A binding energy, a top and a reaction energy count from the surface and the molecule apart, and are negative where they lie lower. A reaction's top is its highest saddle, or what stands in for one, and its products may lie higher still. Its barrier is that top above the whole molecule's bound state, as it's given. No barrier was searched between that state and the gas or a path's start, so the desorption barrier is taken as the binding's size. A reaction's values are those of the site where its path was followed, and its product may lie lower at another. A table of the fastest reaction's rates takes each method's own fastest at each temperature. A star marks what is bound to the surface, and ·H a molecule or ligand that has taken up a hydrogen.", "rates": {"about": "Rates are by transition-state theory, from each named method's energies on r²SCAN+rVV10's structures, with a value for each temperature. The spread is the range of the methods' logarithms. rev-vdW-DF2 and optB88-vdW are close kin, so their agreement shows little. Gases are ideal, with their translation, rigid rotation, symmetry number and spin. Calculated vibrations are r²SCAN+rVV10's harmonic ones, of the whole molecule and of the surface's light atoms that it engages. A small imaginary one counts as real, and any under 50 cm⁻¹ is raised to that. Estimated vibrations come from a rule of ours, which turns a gas's rigid motions into soft vibrations and is fitted to calculated ones, so their prefactors are only typical ones. On 919 calculated states, most of them outside that fit, it misses the free energy's thermal part by 12% on average (about 13-fold in a rate at 280 °C), and by far more with bulky ligands, so it's shifted to match a like calculated state where there is one. Where H₂ meets a precursor's fragment, the estimate for a top or an added product is instead the median of the like calculated ones, which misses those by 7% on average. Every site is taken to cover 0.2 nm², to match the calculated one, to ignore its neighbours and to trap each molecule that strikes it while it's empty. Desorption follows from that by detailed balance. “At once” marks a constant over kT/h, about 10¹³ s⁻¹, where this theory fails and no spread is given. A reaction's rate is how fast an unreacted site is converted for good, if that were its only reaction. A product can fall back until its by-product leaves, or until a further step uses it up, which is assumed to take a second. Only the time that a site spends unreacted is counted, so a rate can exceed that step's. An H atom that splits off an arriving molecule on a metal is assumed not to return. The rate includes the wait for a molecule, so it can't exceed the collisions, and methods that all reach that limit may still differ on the barrier. Tunnelling, other conformers and a weakly bound molecule's free gliding are left out, so the spread isn't the whole error. These are single steps on an ideal face, and not rates of growth.", "celsius": [150, 250, 350], "pressures_Pa": {"precursor": 10, "co-reactant": 100}}, "surfaces": {"Cu(111)": {"is": "bare Cu(111)", "work_function_eV": {"r²SCAN+rVV10": 4.93}}, "SiO₂": {"is": "amorphous SiO₂ with 4.1 OH per nm²", "note": "This is one patch of 1.5 nm² of one glass, whose sites differ from each other and from other patches'. It has strained small rings, and hollows about 5 Å deep.", "slab's_band_edges_from_the_vacuum_eV": {"r²SCAN+rVV10": {"highest_filled": -8.15, "lowest_empty": -1.93}, "HSE06-D3(BJ)": {"highest_filled": -9.09, "lowest_empty": -1.75}}}}, "precursor_on_the_clean_surfaces": {"Cu(111)": {"cell": "0.88 nm², 64 atoms before the gas, 4×4 k-points and 540 eV", "doubts": ["Some of these results are doubtful; see the notes after them."], "whole_molecule": {"held_by": "3 bonds between its C and the face's Cu and 3 bonds between its Mo and the face's Cu", "shortest_distances_Å": {"its C to the face's Cu": 2.12, "its Mo to the face's Cu": 2.75}, "its_most_stretched_bond": "Mo–C, by 56%", "bader_charge_of_the_bound_molecule_e": -0.42, "binding_energy_eV": {"r²SCAN+rVV10": -1.42, "rev-vdW-DF2": -0.82, "optB88-vdW": -0.86, "spread": "0.60 eV (42%)"}, "vibrations": "calculated", "desorption": {"log10_prefactor_per_second_at_250_C": 18.4, "log10_rate_constant_per_second": {"r²SCAN+rVV10": [1.6, 4.9, 7.0], "rev-vdW-DF2": [8.8, 10.7, 11.9], "optB88-vdW": [8.3, 10.3, 11.6], "spread": [7.2, 5.8, 4.9]}}}, "fastest_reaction_by_r²SCAN+rVV10_at_250_C": {"equation": "Mo(cht)(CO)₃ → C₁₀H₇MoO₃* + H*, by C–H scission", "doubts": ["Some of these results are doubtful; see the notes after them."], "sort": "scission of one of its C–H bonds", "lengths_at_its_top_Å": {"C–H, parting": 1.56}, "bader_charge_of_the_gas's_atoms_at_its_end_e": -0.9, "barrier_eV": {"r²SCAN+rVV10": 0.68, "rev-vdW-DF2": 0.76, "optB88-vdW": 0.83, "spread": "0.15 eV (22%)"}, "top_eV": {"r²SCAN+rVV10": -0.74, "rev-vdW-DF2": -0.06, "optB88-vdW": -0.03, "spread": "0.71 eV (96%)"}, "reaction_energy_eV": {"r²SCAN+rVV10": -1.43, "rev-vdW-DF2": -0.63, "optB88-vdW": -0.57, "spread": "0.86 eV (60%)"}, "vibrations": "calculated", "log10_prefactor_per_second_at_250_C": 13.4, "notes_on_the_results": {"doubts": ["By r²SCAN+rVV10 at 250 °C its H could return within a second, so its rate holds only if that H is carried off.", "On its path the molecule comes near its periodic image, so the values include that contact."]}}, "log10_rate_of_the_fastest_reaction_per_site_per_second": {"r²SCAN+rVV10": [4.2, 4.1, 4.1], "rev-vdW-DF2": [1.6, 1.0, 0.6], "optB88-vdW": [2.1, 0.6, 0.4], "spread": [2.6, 3.5, 3.7]}, "other_reactions": [{"equation": "Mo(cht)(CO)₃ → Mo(cht)(CO)₂* + CO*", "doubts": ["Some of these results are doubtful; see the notes after them."], "r²SCAN+rVV10": {"top_eV": -1.12, "reaction_energy_eV": -2.0}, "notes_on_the_results": {"doubts": ["Its reaction energy is that of a lower form of the product, to which no way was calculated."]}}], "notes_on_the_results": {"doubts": ["The bound molecule has a bond far longer than in the gas (Mo–C, by 56%), so it's only loosely called whole. Its binding, and the barriers that count from it, are those of a molecule that has already opened or partly come apart."]}}, "SiO₂": {"cell": "1.45 nm², 101 atoms before the gas, 1×1 k-points and 540 eV", "doubts": ["The loss of its triene wasn't among the sorts that were searched, and might be faster than any that is given."], "whole_molecule": {"held_by": "2 hydrogen bonds between its O and the face's H", "shortest_distances_Å": {"its O to the face's H": 1.8}, "its_most_stretched_bond": "Mo–C, by 3%", "bader_charge_of_the_bound_molecule_e": 0.03, "binding_energy_eV": {"r²SCAN+rVV10": -1.15, "rev-vdW-DF2": -1.04, "optB88-vdW": -1.39, "HSE06-D3(BJ)": -1.27, "ωB97M-V": -1.16, "spread": "0.35 eV (30%)"}, "vibrations": "calculated", "desorption": {"log10_prefactor_per_second_at_250_C": 19.2, "log10_rate_constant_per_second": {"r²SCAN+rVV10": [6.8, 9.2, 10.8], "rev-vdW-DF2": [8.1, 10.3, 11.7], "optB88-vdW": [4.0, 6.9, 8.8], "HSE06-D3(BJ)": [5.3, 8.0, 9.8], "ωB97M-V": [6.7, 9.1, 10.7], "spread": [4.1, 3.4, 2.9]}}}, "fastest_reaction_by_r²SCAN+rVV10_at_250_C": {"equation": "O–H* + Mo(cht)(CO)₃ → O–Mo(CO)₃(cht·H)*", "doubts": ["Some of these results are doubtful; see the notes after them."], "sort": "addition of the face's O–H to its cht ligand and its Mo", "lengths_at_its_top_Å": {"O–H, parting": 1.39, "H–C, forming": 1.4, "Mo–O, forming": 3.32}, "bader_charge_of_the_gas's_atoms_at_its_end_e": 0.75, "barrier_eV": {"r²SCAN+rVV10": 1.2, "rev-vdW-DF2": 1.09, "optB88-vdW": 1.13, "HSE06-D3(BJ)": 1.25, "ωB97M-V": 1.19, "spread": "0.16 eV (13%)"}, "top_eV": {"r²SCAN+rVV10": 0.05, "rev-vdW-DF2": 0.05, "optB88-vdW": -0.26, "HSE06-D3(BJ)": -0.03, "ωB97M-V": 0.03, "spread": "0.31 eV"}, "reaction_energy_eV": {"r²SCAN+rVV10": -1.12, "rev-vdW-DF2": -1.01, "optB88-vdW": -1.33, "HSE06-D3(BJ)": -1.15, "ωB97M-V": -1.28, "spread": "0.32 eV (29%)"}, "vibrations": "calculated", "log10_prefactor_per_second_at_250_C": 13.8, "notes_on_the_results": {"doubts": ["By r²SCAN+rVV10 at 250 °C its product mostly falls back, so its rate rests on the assumed further step, and would be higher if that is quicker.", "A path with a saddle 0.14 eV lower was passed over, for its poorer product or its other stages."]}}, "log10_rate_of_the_fastest_reaction_per_site_per_second": {"r²SCAN+rVV10": [-2.2, -4.4, -5.9], "rev-vdW-DF2": [-3.4, -5.5, -6.8], "optB88-vdW": [0.0, -2.3, -4.2], "HSE06-D3(BJ)": [-1.8, -4.1, -5.7], "ωB97M-V": [-1.5, -2.8, -4.5], "spread": [3.4, 3.2, 2.6]}, "other_reactions": [{"equation": "Mo(cht)(CO)₃ → Mo(cht)(CO)₂* + CO", "r²SCAN+rVV10": {"top_eV": 0.68, "reaction_energy_with_the_by_product_in_the_gas_eV": 0.73}}]}}, "co_reactant_on_the_clean_surface": {"Cu(111)": {"cell": "0.88 nm², 64 atoms before the gas, 4×4 k-points and 510 eV", "whole_molecule": {"held_by": "no bond or hydrogen bond, going by distances", "shortest_distances_Å": {"its H to the face's Cu": 2.99}, "bader_charge_of_the_bound_molecule_e": -0.01, "binding_energy_eV": {"r²SCAN+rVV10": -0.04, "rev-vdW-DF2": -0.04, "optB88-vdW": -0.06, "spread": "0.02 eV"}, "vibrations": "calculated", "desorption": {"log10_prefactor_per_second_at_250_C": 11.4, "log10_rate_constant_per_second": {"r²SCAN+rVV10": [11.9, 11.8, 11.7], "rev-vdW-DF2": [12.0, 11.9, 11.8], "optB88-vdW": [11.8, 11.7, 11.6], "spread": [0.2, 0.2, 0.2]}}}, "fastest_reaction_by_r²SCAN+rVV10_at_250_C": {"equation": "H₂ → H* + H*", "doubts": ["Some of these results are doubtful; see the notes after them."], "sort": "scission of its H–H bond", "lengths_at_its_top_Å": {"H–H, parting": 0.91}, "bader_charge_of_the_gas's_atoms_at_its_end_e": -0.6, "barrier_eV": {"r²SCAN+rVV10": 0.37, "rev-vdW-DF2": 0.57, "optB88-vdW": 0.68, "spread": "0.31 eV (84%)"}, "top_eV": {"r²SCAN+rVV10": 0.33, "rev-vdW-DF2": 0.53, "optB88-vdW": 0.62, "spread": "0.29 eV (88%)"}, "reaction_energy_eV": {"r²SCAN+rVV10": -0.73, "rev-vdW-DF2": -0.38, "optB88-vdW": -0.28, "spread": "0.45 eV (62%)"}, "vibrations": "calculated", "log10_prefactor_per_second_at_250_C": 9.6, "notes_on_the_results": {"doubts": ["By r²SCAN+rVV10 at 250 °C its H could return within a second, so its rate holds only if that H is carried off.", "Its reaction energy is that of a lower form of the product, to which no way was calculated."]}}, "log10_rate_of_the_fastest_reaction_per_site_per_second": {"r²SCAN+rVV10": [0.7, 1.4, 1.8], "rev-vdW-DF2": [-1.7, -0.6, 0.2], "optB88-vdW": [-2.8, -1.5, -0.6], "spread": [3.5, 2.9, 2.4]}}}, "comparison": {"about": "These are calculated steps on ideal slabs, and no forecast of whether or where a film grows, even where the methods agree. A rule that we built on such steps called 22 of 50 published cases of selective deposition rightly (44%), where always saying “no selectivity” gets 25. What follows comes from the same states as the rates above. The precursor's uptake is how often an empty site gains it for at least a second. Where the bound molecule stays that long, every collision is assumed to count, less any that a calculated saddle before that state turns back. Otherwise it's the collisions times the chance of its likeliest reaction that leaves its central atom there. It has a range where a product can fall back or carry that atom off, or where the whole molecule, if it ignored its neighbours, would fill most sites but leaves within a second, as the further step that uses that state up takes a second or no time. Where r²SCAN+rVV10 has a by-product leave within that second, its calculated exit is the further step, and gives no range.", "log10_of_the_precursor's_uptake_on_Cu(111)_over_that_on_SiO₂": {"r²SCAN+rVV10": [6.4, "5.8 to 8.5", "5.7 to 10.0"], "rev-vdW-DF2": ["3.2 to 6.8", "2.6 to 7.9", "2.2 to 8.6"], "optB88-vdW": ["-2.0 to 3.2", "-0.7 to 5.0", "-0.5 to 6.2"], "spread": [8.4, 6.5, 6.2]}, "at_250_C": "By r²SCAN+rVV10, on Cu(111) the precursor is taken up by reacting (Mo(cht)(CO)₃ → C₁₀H₇MoO₃* + H*, by C–H scission), at about 10^4 s⁻¹. On Cu(111) that holds only if the H that it loses doesn't return. On SiO₂ the precursor is taken up by reacting (O–H* + Mo(cht)(CO)₃ → O–Mo(CO)₃(cht·H)*), at about 10^-4 s⁻¹, or at about 10^-2 s⁻¹ if that product, which can fall back, is used up at once. On SiO₂ that reaction may have an easier way than the one that is given, so the rate may be too low. Its calculated uptake is at least tenfold faster on Cu(111) by r²SCAN+rVV10 and rev-vdW-DF2, but left undecided between the two by optB88-vdW."}, "run_times": {"about": "Measured hours of all the calculations that this pair draws on, most of which other records share. A card is a GPU.", "programs": ["dft", "dft", "PET-MAD-S 1.6.0", "dft-python", "simple-dftd3 1.7"], "r²SCAN+rVV10": {"core_hours": 1678.62}, "rev-vdW-DF2": {"core_hours": 53.57}, "optB88-vdW": {"core_hours": 58.2}, "HSE06-D3(BJ)": {"core_hours": 26.84, "card_hours": 0.04}, "ωB97M-V": {"core_hours": 121.61, "card_hours": 0.1}, "searches, and other runs": {"core_hours": 342.31, "card_hours": 0.23}}}